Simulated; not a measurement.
{"formula": "Sc4TeSe", "space_group": "P2_1/m", "property": "relaxed structure and formation energy", "method": {"name": "r²SCAN", "program": "dft", "known_error": "On compounds other than oxides and halides in our tests, it missed measured formation enthalpies by 0.06 eV per atom and volumes by 1.6% on average. Its competing phases and elements may have used any of our builds. Put on one zero, their energies agreed within 0.13 meV per atom in nine of ten, but about one magnetic run in fifty ended in another state."}, "notes": ["A learned potential took the relaxation's first steps, and DFT finished it. No distortion of lower symmetry was looked for, except any that an order of spins or orbitals brings, so the crystal may be unstable against one.", "The values with spin–orbit coupling rest on a further run, with no atom moved and the spins started along c. All the others leave it out.", "The hull is built from a list of measured and predicted phases of these elements, in the same method. Most of those were relaxed by a learned potential and then loosely by DFT, which in a few left the potential's cell as it was.", "In our tests the cohesive energies of 22 transition metals missed by 0.4 eV per atom on average, and a compound carries its elements' errors in proportion.", "The states at the Fermi level are averaged over about 0.1 eV.", "A label such as Sc1 counts that element's sites, in the structure's order.", "Our list of phases has no other structure of this formula, so none was compared.", "r²SCAN can give a metal moments that are too large, or that the real one lacks, and can choose the wrong order."], "caution": "Some of these results are doubtful; see the notes after them.", "structure": {"cell": {"a": 6.313, "b": 5.828, "c": 7.597, "beta": 107.62}, "sites": [["Sc", "2e", 0.0926, 0.25, 0.3919], ["Sc", "2e", 0.127, 0.25, 0.9113], ["Sc", "4f", 0.4995, 0.4999, 0.7028], ["Te", "2e", 0.7204, 0.25, 0.0518], ["Se", "2e", 0.8034, 0.25, 0.582]], "relaxed_in": "r²SCAN", "before_relaxation": {"source": "a calculated one from the Alexandria database", "space_group": "P2_1/m", "cell": {"a": 6.295, "b": 5.804, "c": 7.636, "beta": 107.74}, "sites": [["Sc", "2e", 0.0931, 0.25, 0.3903], ["Sc", "2e", 0.1302, 0.25, 0.9135], ["Sc", "4f", 0.4981, 0.5004, 0.7037], ["Te", "2e", 0.7173, 0.25, 0.0505], ["Se", "2e", 0.8057, 0.25, 0.5838]]}}, "values": {"formation_energy_eV_per_atom": -0.973, "energy_above_hull_meV_per_atom": 103, "cohesive_energy_eV_per_atom": 4.46, "band_gap_eV": 0.0, "states_at_fermi_level_per_eV_per_atom": 0.65, "unenhanced_sommerfeld_coefficient_mJ_per_K2_per_mol_of_atoms": 1.52, "density_g_per_cm3": 4.82, "volume_Å3_per_atom": 22.2, "magnetic_order": "ferromagnetic", "kind_of_order_is_decided_in_this_method": false, "net_moment_μB_per_formula_unit": 1.68, "formation_energy_with_spin_orbit_eV_per_atom": -0.969, "band_gap_with_spin_orbit_eV": 0.0, "states_at_fermi_level_with_spin_orbit_per_eV_per_atom": 0.63, "dimensions_of_bonding": 3, "is_polar": false, "nearest_neighbours_Å": {"Sc–Se": 2.65, "Sc–Te": 2.92}, "neighbours": {"Sc1": "3 Se (1 at 2.65 and 2 at 2.98 Å), 1 Te at 2.92 Å and 4 Sc (2 at 3.22 and 2 at 3.26 Å)", "Sc2": "1 Se at 2.71 Å, 4 Te (3 at 3.06 and 1 at 3.57 Å) and 4 Sc (2 at 3.48 and 2 at 3.52 Å)", "Sc3": "2 Se at 2.78 and 2.82 Å, 7 Sc at 2.91 to 3.52 Å and 2 Te at 2.98 and 3.02 Å", "Te": "9 Sc (8 at 2.92 to 3.06 and 1 at 3.57 Å)", "Se": "8 Sc at 2.65 to 2.98 Å"}, "lowest_mixture_of_other_formulas": [{"formula": "Sc8Te3", "space_group": "C2/m", "share_of_atoms": 0.611, "formation_energy_eV_per_atom": -0.761, "structure_is_from": "the Materials Project"}, {"formula": "ScSe", "space_group": "P6_3/mmc", "share_of_atoms": 0.333, "formation_energy_eV_per_atom": -1.836, "structure_is_by_analogy": true}, {"formula": "Sc", "share_of_atoms": 0.056}], "energy_above_that_mixture_meV_per_atom": 103}, "notes_on_the_results": {"notes": ["Through its 1 Te and 3 Se, Sc1 shares edges with 6 Sc, and corners with 17 Sc (Sc–Se/Te–Sc 68 to 156°). Through its 4 Te and 1 Se, Sc2 shares edges with 12 Sc, and corners with 15 Sc (Sc–Te/Se–Sc 77 to 149°). Through its 2 Te and 2 Se, Sc3 shares edges with 8 Sc, and corners with 14 Sc (Sc–Se/Te–Sc 68 to 149°).", "The formation energy is relative to hcp Sc (ferromagnetic in r²SCAN, unlike the real metal; the moments lower that metal by about 40 meV per Sc atom), trigonal Te and trigonal Se.", "The ScSe in the mixture lies 33 meV per atom below a measured form, which is in space group Fm-3m (COD 1537916).", "The magnetic order is undecided, since the lowest states are too close to rank with confidence."]}, "run_times": {"relaxation_and_ground_state": ["The learned potential PET-MAD, first guess at the structure, which DFT may not use (12 atoms): 20 s on 4 vCPUs (AMD EPYC).", "r²SCAN single point, 2 runs (12 atoms): 23 s (36 k-points, spin-polarised) and 23 s (160 k-points, light settings) on 4 vCPUs (AMD EPYC).", "r²SCAN single point, 25 runs (spin-polarised): from 17 s (12 atoms, 160 k-points, light settings) to 3.3 min (24 atoms, 192 k-points) on 16 vCPUs (AMD EPYC), summing to 16 min.", "r²SCAN relaxation, 3 runs (spin-polarised): from 54 s (12 atoms, 150 k-points, 8 steps) to 3.4 min (24 atoms, 90 k-points, 6 steps) on 16 vCPUs (AMD EPYC), summing to 5.8 min.", "r²SCAN single point (12 atoms, 160 k-points, spin-polarised, light settings): 4.2 min on 16 vCPUs (AMD EPYC).", "r²SCAN single point with band energies (12 atoms, 384 k-points, bands at 256 k-points, spin-polarised): 62 s on 16 vCPUs (AMD EPYC).", "r²SCAN single point with density of states (12 atoms, 72 k-points, 576-point k-mesh for the density of states, spin-polarised): 19 s on 16 vCPUs (AMD EPYC).", "r²SCAN+SOC single point with density of states (12 atoms, 72 k-points, 576-point k-mesh for the density of states): 4.0 min on 16 vCPUs (AMD EPYC).", "Together these used 8.5 vCPU-hours."]}}